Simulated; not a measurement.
{"formula": "LaCrC", "space_group": "P4/nmm", "property": "magnetocrystalline anisotropy and orbital moments", "method": {"name": "r²SCAN with spin–orbit coupling, in the projected form, by second variation, summed by tetrahedra", "program": "dft", "known_error": "On 20 ferromagnetic metals in our tests, given their measured structures and orders, it had the measured easy direction for 16 and the anisotropy constant within a factor of two for 10, but another order can reverse its sign. r²SCAN has no unique form for spins that can tilt. On 60 random magnets with small cells, in the DFT code but with smearing, older PAW data and coarser k-meshes, the spin–orbit part in its multicollinear form, which we trust less, differed from the projected form's by a median of 21%, and had the other sign for 6. In the projected form, second variation came within 10% of self-consistent runs for 56 of the 58 of those that had both."}, "notes": ["In the calculated order, spins are opposed in all of the Cr–Cr pairs at 2.40 Å and in none at 3.39 Å. The real crystal's pattern can be another.", "The anisotropy is for 0 K, and includes the dipolar energy. We haven't tested the orbital moments against measurements.", "The remaining notes are on the crystal's structure and ground state.", "r²SCAN puts the magnetic metals Cr, Fe and Co too low in energy beside many of their compounds, so one that has been made can seem unstable, most of all where that element is among its competing phases.", "r²SCAN+rVV10 can give a metal moments that are too large, or that the real one lacks, and can choose the wrong order."], "caution": "Some of these results are doubtful; see the notes after them.", "structure": {"origin_choice": 2, "cell": {"a": 3.391, "c": 9.175}, "sites": [["La", "2c", 0.25, 0.25, 0.29], ["Cr", "2a", 0.75, 0.25, 0], ["C", "2c", 0.25, 0.25, 0.8637]], "relaxed_in": "r²SCAN+rVV10", "starting_structure": "a calculated one from the Alexandria database"}, "values": {"anisotropy_constant_MJ_per_m3": 0.064, "anisotropy_energy_meV_per_magnetic_atom": 0.021, "easy_axis": "c", "direction_is_clear_of_the_k_point_error": true, "orbital_moments_μB": {"spins along c": {"Cr": -0.009}, "spins along a": {"Cr": -0.012}}}, "ground_state": {"method": "r²SCAN+rVV10", "program": "dft", "energy_above_hull_meV_per_atom": 58, "magnetic_order": "antiferromagnetic"}, "notes_on_the_results": {"notes": ["Spin–orbit coupling is added to the collinear state by second variation. In r²SCAN the spin moments within atomic spheres are Cr ±1.33 μB.", "The easy axis is c. Spins at right angles to it, along a, cost 0.0212 meV per magnetic atom more, so K = 0.064 MJ/m³, to within about 0.001 from the k-points and how they are summed.", "In meV per magnetic atom, the energy along a less that along c is made of +0.0043 from spin–orbit coupling in second variation with smearing, +0.0000 from removing the smearing and +0.0169 from the dipolar fields between the atoms (without a sample's shape). Half the change in each element's spin–orbit energy is La +0.0174, Cr −0.0142, C +0.0005. That splits what two elements cause together equally between them, and would add up to the first part if second order were exact.", "Orbital moments are means over a site's atoms, projected on orthogonalised (Löwdin) atomic orbitals, in second variation, and positive where parallel to the atom's spin.", "The elements' parts nearly cancel, so second variation may be far off a self-consistent result.", "The dipolar part is summed over the spin density of the run without spin–orbit coupling. It leaves out each atom's field on itself, taking an atom to be all the points that lie nearest to it. With touching spheres as the atoms, it would be +0.0190 meV per magnetic atom, in place of +0.0169.", "In its projected form, r²SCAN sees the spin density only along the direction that is being tested, so a tilt of the spins away from that direction has no exchange field.", "The finest k-mesh has 1,568 points. The directions' energies are summed on it by tetrahedra, which have no smearing but converge more slowly with the k-mesh. The density, the spin and orbital moments and the elements' shares have a Gaussian smearing of 0.1 eV. The PAW data and the cutoff, of 528 eV, are the defaults of the DFT code."]}, "run_times": {"this_property": ["r²SCAN single point (12 atoms, 196 k-points, spin-polarised): 27 s on 4 vCPUs (Intel Xeon).", "NumPy and SciPy, dipolar sum over the spin density: 6 s on 4 vCPUs (Intel Xeon).", "r²SCAN single point with force-theorem magnetic anisotropy, continued from the converged state, 2 runs (12 atoms, 196 k-points, spin-polarised): 1.7 min and 5.4 min (1,568-point k-mesh for the non-self-consistent bands) on 4 vCPUs (Intel Xeon).", "Together these used 31 vCPU-minutes."]}}